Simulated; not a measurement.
{"fragment": "F2", "formula": "F2", "face": "MnP-type RhSi(011)", "about": "Part of a network of reactions for the thermal atomic layer deposition of RhSi on itself. The slab was cut from the crystal at rev-vdW-DF2's lattice (a = 5.570, b = 3.107, c = 6.393 Å), and is 7.0 Å thick, with its lowest 50% of atoms held and Si outermost. In rev-vdW-DF2 it had the lowest surface energy of 38 endings of 9 low-index faces that aren't polar, each in its smallest cell, at chemical potentials midway between those of the film's equilibria with its two neighbouring solids. In rev-vdW-DF2's tests of this slab with Cl, CO and an adatom, a finer k-mesh than the energies' moved an energy of adsorption by up to 0.02 eV (1.2%), and more held layers by 0.05 eV (3.8%), where the percentages are of those energies' mean size. The film is taken to be this form of the crystal, though it may grow in another, or be amorphous.", "method": "Plane-wave PAW DFT. rev-vdW-DF2 made the structures and vibrations, from starts that learned potentials proposed, and r²SCAN+rVV10, optB88-vdW and RPBE are single points on those structures. optB88-vdW is close kin to rev-vdW-DF2, so their agreement shows little, and RPBE has no dispersion, so it binds large fragments too weakly. A star marks what is adsorbed. Each fragment is alone in its cell on a clean face, where a film that grows is crowded and rough. Energies are electronic, with no zero-point energy unless they say so. The slab is Rh48Si48, with its lowest 48 atoms held, in a cell of 1.58 nm² by 22.5 Å, with a dipole correction. Its k-mesh is 2×2 shifted for structures and 2×2 shifted for energies, which are extrapolated from a Gaussian smearing of 0.2 eV. Each energy had a search for lower electronic states. rev-vdW-DF2's also tested for a magnet, and the other methods have spin only where it found one. Free molecules and solids were relaxed in rev-vdW-DF2 too, in cells and meshes of their own, and each method has one cutoff for them and the slab. Atoms count as bonded within 1.22 times the sum of their covalent radii plus 0.1 Å, and hollows of different stacking aren't told apart. Wavenumbers are with the slab held still, so by the reduced mass the stretch of a bond to one of its atoms is too low, by up to about half where that atom is much the lighter.", "search": "The learned potential PET-MAD relaxed 40 starts, which were made by docking it at random sites. Another learned potential relaxed 48 more starts. DFT relaxed 4 of the proposed structures.", "known_errors": ["Against 9 binding energies of H, O and small molecules on Ru, Rh and Ir, derived from measurements, the mean absolute error was 0.33 eV (29% of the mean size) in rev-vdW-DF2, 0.49 (43%) in r²SCAN+rVV10, 0.33 (29%) in optB88-vdW and 0.29 (25%) in RPBE. In rev-vdW-DF2, all of them were too strong. RPBE's error is mostly that of NH₃ and two alkanes, which it binds too weakly or not at all. In rev-vdW-DF2, 7 differences between them of over 0.2 eV (0.61 on average) were 25% off, and 100% had the right sign. So rev-vdW-DF2 missed our pass mark (0.2 eV and 25%, with differences under 50% off and 85% right in sign). Trends between faces are barely tested. No measured case had a halogen, a precursor or a large ligand, or was on Mo or a compound.", "A random 75 early fragments were searched again, about three times as hard and from another seed. In rev-vdW-DF2 that found a state over 0.1 eV lower (3% of a mean formation energy) in 6 of them, by at most 0.8 eV. The larger ones among them had had about 50 to 65 starts on PET-MAD, where later ones have 112."], "first_starts_that_became_something_else_on_PET-MAD": {"2 F*": 40}, "outcome": "No minimum was found in which it stays whole. In rev-vdW-DF2 the lowest of its starts relaxed to 2 F*.", "run_times": ["a search for a fragment's poses with the learned potential PET-MAD (98 atoms): 158 s on 16 vCPUs (AMD EPYC).", "relaxations with a learned potential, and not DFT (98 atoms): 9 s on one shared H100.", "rev-vdW-DF2 relaxation of a slab, 5 runs (96 to 98 atoms): 34 to 339 s each on 16 vCPUs (AMD EPYC).", "rev-vdW-DF2 single point on a slab, with a search for lower electronic states, 2 runs (96 atoms): 20 to 224 s each on 16 vCPUs (AMD EPYC).", "r²SCAN+rVV10 single point on a slab, with a search for lower electronic states (96 atoms): 98 s on 16 vCPUs (AMD EPYC).", "optB88-vdW single point on a slab, with a search for lower electronic states (96 atoms): 34 s on 16 vCPUs (AMD EPYC).", "RPBE single point on a slab, with a search for lower electronic states (96 atoms): 19 s on 16 vCPUs (AMD EPYC)."]}